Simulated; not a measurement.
{"material": "PtSi on Cd₂SeTe(001)", "family": "semiconductors under one contact", "design": {"semiconductor": "Cd2SeTe", "face": "(001)", "contact": "PtSi"}, "name": "PtSi on Cd₂SeTe(001)", "semiconductor": "Cd2SeTe", "semiconductor_face": "(001)", "contact": "PtSi", "contact_structure": "MnP type", "contact_space_group": "Pnma", "spin": "none, so any magnetic order is left out", "terminating_element": null, "segregated_element": null, "method": "Periodic cells of alternating semiconductor and contact, each with two interfaces and its own orientation of the contact, which takes the strain. The learned potential PET-MAD chose each cell's endings and arrangement. Our DFT code then relaxed all but the semiconductor's middle in r²SCAN (PAW, 480 eV). A barrier joins r²SCAN's Fermi level to the bulk's HSE06 band edges through the electrostatic potential in that middle, with spin–orbit coupling in the valence edge. It and the interface energy are means of the cell's two interfaces. The interface energy is against the bulk semiconductor and the strained contact, whose strain energy is the learned potential's, at the chemical potentials given, which are in the middle of any range that is left free, and against the pure element for any added atoms. That with no reservoir has each cell at the potentials that favour it least, of those that the two crystals allow with the difference between the two mixed elements held as given. A relaxation has settled once its forces are under 0.12 eV/Å and the next step promises under 0.03 eV, or once they are under 0.35 eV/Å and two steps have gained under 0.03 eV.", "check_against_measurements": {"summary": "The calculated electron barriers were compared with 84 published values, for cleanly laid metals and a few silicides on 16 semiconductors, and their difference between two semiconductors under one contact was 0.42 eV off (root mean square), or 0.38 eV without two partly finished cases. Diamond, SiC, GaN and ZnO were then set aside, as their barriers had been 0.6 to 1.2 eV off in separate checks of changing the contact, and on the other eleven it was 0.30 eV off, against 0.58 eV for predicting none, with barriers that were 0.16 eV too low on average, and nearly 0.4 eV on ZnS, ZnTe and CdTe. The difference between two contacts on one III–V crystal was worse than predicting none, and so was that between two nitrides or other such compounds on Si or Ge. On Ge, counting a later comparison, six of the seven contacts that were calculated under 0.35 eV measure 0.49 to 0.60. The ordered alloys, InAs, GaSb, AlSb, AlP, BP, BAs, BeTe, CdSe, the polar faces of CdS, compound contacts on any of these but Si and Ge, hole barriers, interface energies and the effect of changing the face are unchecked.", "properties": {"electron barrier": {"bar": "missed, with an error in a change of 0.42 eV, against a bar of 0.40 and 1.50 for predicting no change, once two partly finished cases are counted", "least_change_taken_as_resolved": "0.45 eV"}}, "failed": {"a barrier's change between two contacts on one III–V crystal": "an error in a change of 0.22 eV, against a bar of 0.40 and 0.17 for predicting no change", "a barrier's change between two nitrides or other such compounds on Si or Ge": "an error in a change of 0.36 eV, against a bar of 0.40 and 0.26 for predicting no change"}}, "notes": ["every interface is clean and at 0 K; the search lets the outer 3 to 4 Å of each crystal mix, which for a reactive metal can take up most or all of the contact, as that may be only 11 Å thick", "the search is short and can miss the lowest arrangement, and the barriers have no image lowering or band bending", "the k-mesh is shifted to leave out the zone's centre, so states at a band's very edge aren't sampled; a negative barrier means that the Fermi level lies in the band, and its size is rough", "VASP supplied the band edges' small steps from the k-mesh to the true extrema, and the spin–orbit shift", "the two mixed elements' chemical potentials differ as the energies of formation of CdSe and CdTe do, or as nearly as the contact allows", "Cd₂SeTe is an ordered crystal, which stands for the alloy with equal parts", "a parent compound's calculated gap is 0.2 to 0.4 eV too narrow, so this crystal's is probably narrower than the real alloy's"], "caution": "Some of these results are doubtful; see the notes after them.", "electron_barrier_eV": 0.06, "hole_barrier_eV": 1.04, "hse06_band_gap_eV": 1.1, "interface_energy_J_per_m2": 0.82, "interface_energy_with_no_reservoir_J_per_m2": 1.53, "values_are": "means over the cells", "cells_without_a_result": 0, "barrier_standard_error_eV": 0.2, "barrier_standard_error_is": "from the difference between a cell's two interfaces", "chemical_potentials_against_the_elements_eV": {"Cd": -0.55, "Se": -0.95, "Te": -0.55, "Pt": -0.69, "Si": -0.69}, "cells": [{"contact_face": "(001)", "contact_strains_percent": [4.8, -4.7], "area_angstrom2": 101.3, "formula": "Cd46Pt60Se20Si50Te21", "electron_barrier_eV": 0.25, "hole_barrier_eV": 0.85, "interface_energy_J_per_m2": 0.75, "rough_electron_barriers_at_the_semiconductors_upper_and_lower_faces_from_the_field_in_its_middle_eV": [0.31, 0.19], "k_mesh": [4, 2, 1], "largest_force_eV_per_angstrom": 0.036, "relaxation_settled": true, "thickest_mixed_layer_angstrom": 0.0, "contact_atoms": 110, "contact_atoms_over_3.6_angstrom_from_the_semiconductors": 81, "structure_from_the_learned_potential": {"lattice_angstrom": [[4.5, 4.501, 0.0], [-13.501, 9.002, 0.0], [1.006, -3.044, 44.134]], "species": ["Pt", "Pt", "Pt", "Pt", "Pt", "Si", "Si", "Si", "Si", "Si", "Si", "Si", "Si", "Si", "Si", "Pt", "Pt", "Pt", "Pt", "Pt", "Pt", "Pt", "Pt", "Pt", "Pt", "Cd", "Cd", "Cd", "Cd", "Cd", "Cd", "Te", "Te", "Te", "Te", "Te", "Cd", "Cd", "Cd", "Cd", "Cd", "Se", "Se", "Se", "Se", "Se", "Cd", "Cd", "Cd", "Cd", "Cd", "Te", "Te", "Te", "Te", "Te", "Cd", "Cd", "Cd", "Cd", "Cd", "Se", "Se", "Se", "Se", "Se", "Cd", "Cd", "Cd", "Cd", "Cd", "Te", "Te", "Te", "Te", "Te", "Cd", "Cd", "Cd", "Cd", "Cd", "Se", "Se", "Se", "Se", "Se", "Cd", "Cd", "Cd", "Cd", "Cd", "Te", "Te", "Te", "Te", "Te", "Cd", "Cd", "Cd", "Cd", "Cd", "Se", "Se", "Se", "Se", "Se", "Cd", "Cd", "Cd", "Cd", "Cd", "Te", "Pt", "Pt", "Pt", "Pt", "Pt", "Pt", "Pt", "Pt", "Pt", "Pt", "Si", "Si", "Si", "Si", "Si", "Si", "Si", "Si", "Si", "Si", "Pt", "Pt", "Pt", "Pt", "Pt", "Pt", "Pt", "Pt", "Pt", "Pt", "Si", "Si", "Si", "Si", "Si", "Si", "Si", "Si", "Si", "Si", "Pt", "Pt", "Pt", "Pt", "Pt", "Pt", "Pt", "Pt", "Pt", "Pt", "Si", "Si", "Si", "Si", "Si", "Si", "Si", "Si", "Si", "Si", "Pt", "Pt", "Pt", "Pt", "Pt", "Pt", "Pt", "Pt", "Pt", "Pt", "Si", "Si", "Si", "Si", "Si", "Si", "Si", "Si", "Si", "Si", "Pt", "Pt", "Pt", "Pt", "Pt"], "cartesian_positions_angstrom": [[-1.713, 5.267, -17.363], [-8.041, 12.521, -17.345], [-8.961, 7.139, -17.331], [-5.303, 6.174, -17.275], [1.878, 4.411, -17.288], [-7.004, 8.547, -16.66], [-3.369, 7.618, -16.632], [0.137, 6.702, -16.556], [-10.664, 9.431, -16.551], [-0.619, 1.355, -16.51], [-8.431, 11.003, -15.446], [-4.78, 10.243, -15.353], [-2.091, 3.737, -15.355], [1.593, 3.446, -15.019], [-5.565, 5.191, -14.959], [-7.234, 6.849, -15.006], [-3.35, 5.871, -14.995], [3.802, 4.096, -14.912], [-0.152, 5.061, -14.826], [-10.914, 7.733, -14.838], [-3.139, 8.65, -14.567], [-4.245, 3.26, -14.483], [-6.804, 9.525, -14.502], [-10.523, 10.491, -14.473], [-0.366, 2.312, -14.375], [-8.862, 8.398, -13.139], [-5.517, 7.574, -13.028], [1.929, 5.757, -13.05], [-12.405, 9.129, -12.896], [-1.901, 6.581, -12.844], [-6.565, 10.84, -12.132], [-0.163, 2.182, -11.292], [-9.229, 11.245, -11.179], [0.172, 6.687, -10.969], [-4.108, 6.772, -10.841], [-8.666, 6.783, -10.747], [-0.107, -0.01, -9.388], [-0.008, 4.36, -9.363], [-4.469, 4.448, -9.27], [-9.092, 9.122, -9.235], [-4.483, 8.95, -9.129], [-11.369, 9.017, -7.839], [-6.677, 4.501, -7.764], [-6.782, 9.025, -7.792], [2.203, 4.479, -7.834], [-2.207, 4.478, -7.818], [-6.75, 11.252, -6.324], [-2.25, 6.751, -6.324], [-6.75, 6.751, -6.324], [-11.251, 11.252, -6.324], [-2.25, 2.25, -6.324], [-9.0, 6.751, -4.631], [0.0, 6.751, -4.631], [-4.5, 6.751, -4.631], [-9.0, 11.252, -4.631], [0.0, 2.25, -4.631], [-9.0, 9.002, -2.94], [-4.5, 4.501, -2.94], [-4.5, 9.002, -2.94], [0.0, 0.0, -2.94], [0.0, 4.501, -2.94], [-11.251, 9.002, -1.47], [-6.75, 4.501, -1.47], [-6.75, 9.002, -1.47], [2.25, 4.501, -1.47], [-2.25, 4.501, -1.47], [-6.75, 11.252, 0.0], [-2.25, 6.751, 0.0], [-6.75, 6.751, 0.0], [-11.251, 11.252, 0.0], [-2.25, 2.25, 0.0], [-9.0, 6.751, 1.693], [0.0, 6.751, 1.693], [-4.5, 6.751, 1.693], [-9.0, 11.252, 1.693], [0.0, 2.25, 1.693], [-9.0, 9.002, 3.384], [-4.5, 4.501, 3.384], [-4.5, 9.002, 3.384], [0.0, 0.0, 3.384], [0.0, 4.501, 3.384], [-11.251, 9.002, 4.854], [-6.75, 4.501, 4.854], [-6.75, 9.002, 4.854], [2.25, 4.501, 4.854], [-2.25, 4.501, 4.854], [-6.75, 11.252, 6.324], [-2.25, 6.751, 6.324], [-6.75, 6.751, 6.324], [-11.251, 11.252, 6.324], [-2.25, 2.25, 6.324], [-8.994, 6.75, 7.992], [0.02, 6.706, 8.084], [-4.466, 6.69, 7.979], [-9.042, 11.251, 8.024], [-0.032, 2.325, 8.05], [-4.021, 8.956, 9.567], [4.018, 4.545, 9.613], [-9.147, 8.985, 9.68], [-4.439, 4.491, 9.759], [-0.082, 4.492, 9.898], [-6.503, 8.839, 10.702], [-11.631, 8.867, 10.909], [-6.582, 4.673, 11.306], [-2.293, 4.626, 11.4], [2.158, 4.403, 11.517], [-6.845, 10.976, 12.076], [-2.777, 2.248, 12.729], [-5.484, 7.713, 12.85], [-1.937, 7.012, 12.898], [0.798, 0.958, 13.097], [-9.1, 8.932, 13.284], [3.123, 4.099, 14.3], [-0.308, 4.956, 14.412], [-4.059, 5.821, 14.452], [-7.47, 6.65, 14.502], [-11.172, 7.647, 14.515], [-3.796, 8.525, 14.849], [-4.41, 3.112, 14.799], [-0.982, 2.303, 14.836], [-7.099, 9.401, 14.975], [-10.72, 10.383, 14.97], [-6.099, 4.774, 15.034], [1.156, 3.222, 15.221], [-2.382, 4.327, 15.327], [-5.071, 10.595, 15.421], [-8.752, 11.674, 15.474], [3.344, 5.049, 16.444], [-3.856, 6.843, 16.544], [-0.178, 5.968, 16.502], [-7.343, 7.675, 16.604], [-11.029, 8.716, 16.65], [0.912, 1.901, 17.243], [-1.82, 8.18, 17.232], [-2.699, 2.792, 17.258], [-5.43, 9.102, 17.317], [-9.0, 10.025, 17.331], [-9.377, 7.293, 17.856], [-5.741, 6.372, 17.968], [-8.565, 12.724, 17.856], [1.418, 4.596, 17.842], [-2.151, 5.459, 17.787], [-10.617, 11.425, 18.544], [-6.984, 10.5, 18.569], [-0.666, 3.306, 18.506], [-4.303, 4.224, 18.488], [-3.358, 9.583, 18.522], [-9.085, 8.975, 19.588], [-5.489, 8.098, 19.598], [0.787, 0.908, 19.562], [1.701, 6.284, 19.537], [-1.887, 7.147, 19.53], [3.218, 4.111, 20.24], [-11.189, 7.709, 20.221], [-0.352, 4.981, 20.231], [-3.922, 5.848, 20.244], [-7.568, 6.772, 20.24], [-10.698, 10.396, 20.865], [-7.088, 9.485, 20.9], [-0.808, 2.299, 20.862], [-4.403, 3.164, 20.848], [-3.467, 8.549, 20.864], [-8.667, 11.71, 21.537], [-5.062, 10.818, 21.531], [1.247, 3.592, 21.546], [-2.343, 4.481, 21.549], [-5.94, 5.385, 21.538], [-11.053, 8.701, 22.556], [-7.446, 7.779, 22.561], [3.362, 5.106, 22.557], [-0.238, 5.985, 22.565], [-3.836, 6.877, 22.571], [-8.931, 9.994, 23.228], [-5.313, 9.075, 23.198], [1.0, 1.861, 23.222], [-2.624, 2.758, 23.224], [-1.714, 8.176, 23.24], [-9.481, 7.315, 23.833], [-5.887, 6.407, 23.85], [-8.591, 12.713, 23.848], [1.36, 4.575, 23.85], [-2.263, 5.496, 23.846], [-10.561, 11.408, 24.571], [-6.952, 10.455, 24.515], [-0.643, 3.217, 24.521], [-4.245, 4.133, 24.558], [-3.37, 9.584, 24.529], [-9.114, 8.961, 25.576], [-5.478, 8.055, 25.556], [0.874, 0.81, 25.596], [1.703, 6.219, 25.593], [-1.849, 7.122, 25.609], [3.156, 4.091, 26.348], [-11.26, 7.695, 26.147], [-0.448, 4.952, 26.132], [-4.052, 5.906, 26.151], [-7.712, 6.836, 26.22]]}, "structure_relaxed_in_r2scan": {"lattice_angstrom": [[4.5, 4.501, 0.0], [-13.501, 9.002, 0.0], [1.005, -3.016, 44.041]], "species": ["Pt", "Pt", "Pt", "Pt", "Pt", "Si", "Si", "Si", "Si", "Si", "Si", "Si", "Si", "Si", "Si", "Pt", "Pt", "Pt", "Pt", "Pt", "Pt", "Pt", "Pt", "Pt", "Pt", "Cd", "Cd", "Cd", "Cd", "Cd", "Cd", "Te", "Te", "Te", "Te", "Te", "Cd", "Cd", "Cd", "Cd", "Cd", "Se", "Se", "Se", "Se", "Se", "Cd", "Cd", "Cd", "Cd", "Cd", "Te", "Te", "Te", "Te", "Te", "Cd", "Cd", "Cd", "Cd", "Cd", "Se", "Se", "Se", "Se", "Se", "Cd", "Cd", "Cd", "Cd", "Cd", "Te", "Te", "Te", "Te", "Te", "Cd", "Cd", "Cd", "Cd", "Cd", "Se", "Se", "Se", "Se", "Se", "Cd", "Cd", "Cd", "Cd", "Cd", "Te", "Te", "Te", "Te", "Te", "Cd", "Cd", "Cd", "Cd", "Cd", "Se", "Se", "Se", "Se", "Se", "Cd", "Cd", "Cd", "Cd", "Cd", "Te", "Pt", "Pt", "Pt", "Pt", "Pt", "Pt", "Pt", "Pt", "Pt", "Pt", "Si", "Si", "Si", "Si", "Si", "Si", "Si", "Si", "Si", "Si", "Pt", "Pt", "Pt", "Pt", "Pt", "Pt", "Pt", "Pt", "Pt", "Pt", "Si", "Si", "Si", "Si", "Si", "Si", "Si", "Si", "Si", "Si", "Pt", "Pt", "Pt", "Pt", "Pt", "Pt", "Pt", "Pt", "Pt", "Pt", "Si", "Si", "Si", "Si", "Si", "Si", "Si", "Si", "Si", "Si", "Pt", "Pt", "Pt", "Pt", "Pt", "Pt", "Pt", "Pt", "Pt", "Pt", "Si", "Si", "Si", "Si", "Si", "Si", "Si", "Si", "Si", "Si", "Pt", "Pt", "Pt", "Pt", "Pt"], "cartesian_positions_angstrom": [[-1.707, 5.228, -17.284], [-8.008, 12.499, -17.28], [-8.929, 7.072, -17.273], [-5.295, 6.108, -17.221], [1.877, 4.372, -17.235], [-7.061, 8.587, -16.598], [-3.411, 7.624, -16.553], [0.14, 6.738, -16.508], [-10.686, 9.508, -16.464], [-0.668, 1.389, -16.467], [-8.378, 11.029, -15.366], [-4.798, 10.283, -15.222], [-2.072, 3.799, -15.206], [1.607, 3.377, -14.951], [-5.58, 5.138, -14.834], [-7.208, 6.807, -15.015], [-3.385, 5.866, -14.954], [3.792, 4.089, -14.941], [-0.084, 5.042, -14.858], [-10.84, 7.72, -14.879], [-3.199, 8.654, -14.487], [-4.203, 3.239, -14.404], [-6.819, 9.513, -14.439], [-10.44, 10.504, -14.349], [-0.393, 2.318, -14.319], [-8.856, 8.325, -13.091], [-5.481, 7.561, -13.034], [1.96, 5.655, -13.046], [-12.417, 9.089, -12.95], [-1.882, 6.584, -12.836], [-6.566, 10.761, -12.056], [-0.103, 2.203, -11.25], [-9.246, 11.22, -11.16], [0.218, 6.73, -10.988], [-4.111, 6.743, -10.808], [-8.671, 6.761, -10.677], [-0.13, 0.021, -9.393], [-0.012, 4.402, -9.376], [-4.476, 4.437, -9.231], [-9.115, 9.108, -9.2], [-4.498, 8.906, -9.093], [-11.396, 9.015, -7.824], [-6.686, 4.501, -7.741], [-6.795, 9.024, -7.766], [2.198, 4.486, -7.825], [-2.195, 4.483, -7.802], [-6.75, 11.252, -6.324], [-2.25, 6.751, -6.324], [-6.75, 6.751, -6.324], [-11.251, 11.252, -6.324], [-2.25, 2.25, -6.324], [-9.0, 6.751, -4.631], [0.0, 6.751, -4.631], [-4.5, 6.751, -4.631], [-9.0, 11.252, -4.631], [0.0, 2.25, -4.631], [-9.0, 9.002, -2.94], [-4.5, 4.501, -2.94], [-4.5, 9.002, -2.94], [0.0, 0.0, -2.94], [0.0, 4.501, -2.94], [-11.251, 9.002, -1.47], [-6.75, 4.501, -1.47], [-6.75, 9.002, -1.47], [2.25, 4.501, -1.47], [-2.25, 4.501, -1.47], [-6.75, 11.252, 0.0], [-2.25, 6.751, 0.0], [-6.75, 6.751, 0.0], [-11.251, 11.252, 0.0], [-2.25, 2.25, 0.0], [-9.0, 6.751, 1.693], [0.0, 6.751, 1.693], [-4.5, 6.751, 1.693], [-9.0, 11.252, 1.693], [0.0, 2.25, 1.693], [-9.0, 9.002, 3.384], [-4.5, 4.501, 3.384], [-4.5, 9.002, 3.384], [0.0, 0.0, 3.384], [0.0, 4.501, 3.384], [-11.251, 9.002, 4.854], [-6.75, 4.501, 4.854], [-6.75, 9.002, 4.854], [2.25, 4.501, 4.854], [-2.25, 4.501, 4.854], [-6.75, 11.252, 6.324], [-2.25, 6.751, 6.324], [-6.75, 6.751, 6.324], [-11.251, 11.252, 6.324], [-2.25, 2.25, 6.324], [-8.995, 6.705, 7.989], [0.014, 6.719, 8.076], [-4.472, 6.672, 7.976], [-9.037, 11.277, 8.014], [-0.032, 2.331, 8.038], [-4.048, 8.916, 9.596], [3.992, 4.569, 9.618], [-9.134, 8.979, 9.605], [-4.467, 4.484, 9.79], [-0.109, 4.507, 9.888], [-6.53, 8.819, 10.747], [-11.606, 8.944, 10.85], [-6.614, 4.638, 11.319], [-2.305, 4.614, 11.406], [2.113, 4.409, 11.463], [-6.864, 11.057, 11.975], [-2.76, 2.234, 12.748], [-5.495, 7.828, 12.976], [-1.917, 7.002, 12.951], [0.812, 0.88, 13.149], [-9.111, 9.068, 13.32], [3.181, 4.073, 14.377], [-0.289, 4.916, 14.435], [-4.042, 5.785, 14.442], [-7.465, 6.618, 14.522], [-11.144, 7.634, 14.475], [-3.783, 8.508, 14.978], [-4.405, 3.083, 14.884], [-1.023, 2.294, 14.9], [-7.183, 9.411, 15.095], [-10.699, 10.37, 15.051], [-6.082, 4.738, 14.999], [1.149, 3.112, 15.054], [-2.38, 4.301, 15.288], [-5.092, 10.564, 15.388], [-8.699, 11.653, 15.47], [3.377, 5.036, 16.506], [-3.787, 6.742, 16.559], [-0.119, 5.89, 16.542], [-7.326, 7.619, 16.627], [-10.948, 8.627, 16.648], [0.919, 1.973, 17.234], [-1.831, 8.218, 17.253], [-2.704, 2.85, 17.284], [-5.457, 9.141, 17.338], [-9.003, 10.073, 17.35], [-9.311, 7.318, 17.932], [-5.676, 6.38, 17.963], [-8.461, 12.749, 17.886], [1.503, 4.64, 17.931], [-2.075, 5.482, 17.864], [-10.604, 11.445, 18.539], [-6.984, 10.504, 18.589], [-0.648, 3.326, 18.504], [-4.302, 4.219, 18.511], [-3.37, 9.599, 18.519], [-9.075, 9.029, 19.603], [-5.478, 8.111, 19.596], [0.809, 0.96, 19.548], [1.71, 6.354, 19.567], [-1.878, 7.198, 19.547], [3.281, 4.098, 20.234], [-11.155, 7.71, 20.225], [-0.32, 4.975, 20.239], [-3.906, 5.855, 20.238], [-7.536, 6.762, 20.237], [-10.702, 10.403, 20.891], [-7.073, 9.486, 20.916], [-0.797, 2.292, 20.877], [-4.403, 3.172, 20.888], [-3.468, 8.555, 20.886], [-8.64, 11.741, 21.541], [-5.038, 10.839, 21.527], [1.281, 3.627, 21.531], [-2.324, 4.522, 21.541], [-5.928, 5.414, 21.534], [-11.068, 8.714, 22.557], [-7.468, 7.796, 22.559], [3.352, 5.109, 22.557], [-0.257, 5.988, 22.572], [-3.862, 6.89, 22.57], [-8.865, 10.011, 23.191], [-5.253, 9.09, 23.171], [1.041, 1.887, 23.177], [-2.566, 2.785, 23.182], [-1.661, 8.194, 23.209], [-9.515, 7.356, 23.824], [-5.928, 6.44, 23.838], [-8.604, 12.745, 23.848], [1.328, 4.616, 23.842], [-2.304, 5.534, 23.839], [-10.526, 11.362, 24.54], [-6.912, 10.444, 24.506], [-0.614, 3.21, 24.51], [-4.215, 4.093, 24.552], [-3.336, 9.549, 24.524], [-9.091, 8.988, 25.573], [-5.462, 8.078, 25.542], [0.865, 0.853, 25.572], [1.728, 6.233, 25.579], [-1.855, 7.133, 25.603], [3.114, 4.088, 26.228], [-11.302, 7.711, 26.131], [-0.495, 4.952, 26.133], [-4.11, 5.873, 26.118], [-7.767, 6.842, 26.152]]}}, {"contact_face": "(001)", "contact_strains_percent": [6.6, -6.4], "area_angstrom2": 81.0, "formula": "Cd35Pt48Se16Si40Te21", "electron_barrier_eV": -0.14, "hole_barrier_eV": 1.23, "interface_energy_J_per_m2": 0.9, "rough_electron_barriers_at_the_semiconductors_upper_and_lower_faces_from_the_field_in_its_middle_eV": [0.25, -0.52], "depth_of_the_deepest_atom_whose_bonding_differs_from_the_bulks_angstrom": 3.6, "k_mesh": [4, 2, 1], "largest_force_eV_per_angstrom": 0.077, "relaxation_settled": true, "thickest_mixed_layer_angstrom": 0.0, "contact_atoms": 88, "contact_atoms_over_3.6_angstrom_from_the_semiconductors": 68, "structure_from_the_learned_potential": {"lattice_angstrom": [[4.5, 4.501, 0.0], [-9.0, 9.002, 0.0], [5.209, -0.896, 44.912]], "species": ["Pt", "Pt", "Pt", "Pt", "Si", "Si", "Si", "Si", "Si", "Si", "Si", "Si", "Pt", "Pt", "Pt", "Pt", "Pt", "Pt", "Pt", "Pt", "Te", "Te", "Cd", "Cd", "Te", "Te", "Te", "Cd", "Cd", "Cd", "Cd", "Se", "Se", "Se", "Se", "Cd", "Cd", "Cd", "Cd", "Te", "Te", "Te", "Te", "Cd", "Cd", "Cd", "Cd", "Se", "Se", "Se", "Se", "Cd", "Cd", "Cd", "Cd", "Te", "Te", "Te", "Te", "Cd", "Cd", "Cd", "Cd", "Se", "Se", "Se", "Se", "Cd", "Cd", "Cd", "Cd", "Te", "Te", "Te", "Te", "Cd", "Cd", "Cd", "Cd", "Se", "Se", "Se", "Se", "Cd", "Cd", "Cd", "Te", "Te", "Cd", "Te", "Cd", "Te", "Pt", "Pt", "Pt", "Pt", "Pt", "Pt", "Pt", "Pt", "Si", "Si", "Si", "Si", "Si", "Si", "Si", "Si", "Pt", "Pt", "Pt", "Pt", "Pt", "Pt", "Pt", "Pt", "Si", "Si", "Si", "Si", "Si", "Si", "Si", "Si", "Pt", "Pt", "Pt", "Pt", "Pt", "Pt", "Pt", "Pt", "Si", "Si", "Si", "Si", "Si", "Si", "Si", "Si", "Pt", "Pt", "Pt", "Pt", "Pt", "Pt", "Pt", "Pt", "Si", "Si", "Si", "Si", "Si", "Si", "Si", "Si", "Pt", "Pt", "Pt", "Pt"], "cartesian_positions_angstrom": [[-7.698, 10.174, -16.584], [-6.591, 6.699, -16.553], [0.038, 4.618, -16.426], [-0.998, 7.879, -16.465], [-5.271, 8.699, -15.776], [2.758, 3.11, -15.788], [-4.174, 5.356, -15.674], [1.556, 6.484, -15.547], [-2.68, 7.507, -14.775], [-0.262, 0.73, -14.811], [-1.628, 4.17, -14.675], [-3.796, 10.807, -14.77], [0.922, 2.826, -14.365], [-7.172, 8.426, -14.368], [-0.431, 6.224, -14.198], [-1.665, 9.655, -14.241], [-4.352, 8.794, -13.623], [-5.304, 12.251, -13.598], [-3.215, 5.59, -13.529], [-1.666, 2.101, -13.5], [1.186, 4.745, -12.528], [-0.256, 8.221, -12.346], [-6.817, 10.188, -12.342], [-6.287, 7.032, -12.178], [-4.423, 11.3, -10.939], [-0.272, 1.936, -10.993], [-3.683, 7.031, -11.026], [-4.527, 4.76, -9.482], [-4.453, 9.076, -9.172], [-4.615, 13.392, -9.1], [-0.044, 4.048, -9.242], [-2.131, 9.03, -7.841], [-6.749, 8.996, -7.817], [2.108, 4.486, -7.776], [-2.306, 4.491, -7.905], [-2.25, 6.751, -6.324], [-2.25, 11.252, -6.324], [-6.75, 11.252, -6.324], [2.25, 6.751, -6.324], [0.0, 6.751, -4.631], [-4.5, 6.751, -4.631], [-4.5, 11.252, -4.631], [0.0, 2.25, -4.631], [0.0, 9.002, -2.94], [-4.5, 9.002, -2.94], [0.0, 0.0, -2.94], [0.0, 4.501, -2.94], [-2.25, 9.002, -1.47], [-6.75, 9.002, -1.47], [2.25, 4.501, -1.47], [-2.25, 4.501, -1.47], [-2.25, 6.751, 0.0], [-2.25, 11.252, 0.0], [-6.75, 11.252, 0.0], [2.25, 6.751, 0.0], [0.0, 6.751, 1.693], [-4.5, 6.751, 1.693], [-4.5, 11.252, 1.693], [0.0, 2.25, 1.693], [0.0, 9.002, 3.384], [-4.5, 9.002, 3.384], [0.0, 0.0, 3.384], [0.0, 4.501, 3.384], [-2.25, 9.002, 4.854], [-6.75, 9.002, 4.854], [2.25, 4.501, 4.854], [-2.25, 4.501, 4.854], [-2.25, 6.751, 6.324], [-2.25, 11.252, 6.324], [-6.75, 11.252, 6.324], [2.25, 6.751, 6.324], [-0.012, 6.781, 8.05], [-4.494, 6.755, 8.053], [-4.478, 11.168, 7.994], [-0.016, 2.275, 7.982], [-8.882, 8.967, 9.549], [-0.196, 4.506, 9.705], [-4.452, 8.97, 9.794], [-4.489, 4.52, 9.795], [2.268, 4.248, 10.9], [-6.762, 9.271, 11.164], [-2.221, 9.135, 11.311], [-2.304, 4.512, 11.335], [2.3, 6.543, 12.074], [-6.749, 7.014, 12.42], [2.197, 2.497, 12.876], [-0.08, 6.181, 13.733], [-4.272, 7.005, 13.862], [-1.641, 8.544, 13.97], [-0.161, 1.518, 14.117], [-1.9, 4.124, 14.509], [-4.401, 10.983, 14.515], [-4.152, 5.217, 15.859], [-5.172, 8.646, 15.852], [2.422, 3.029, 15.93], [1.381, 6.523, 15.978], [-0.342, 2.567, 16.542], [-2.293, 9.058, 16.624], [-8.01, 8.025, 16.58], [-1.313, 5.796, 16.697], [-5.811, 6.687, 16.987], [0.991, 4.502, 17.118], [-6.734, 9.989, 17.091], [-0.17, 7.858, 17.206], [-3.221, 5.497, 18.04], [-4.259, 8.887, 18.014], [-5.429, 12.32, 17.979], [-2.098, 2.188, 18.125], [0.558, 0.685, 18.78], [-0.606, 4.046, 18.88], [-2.857, 10.818, 18.862], [-1.833, 7.448, 18.958], [-4.62, 6.977, 19.444], [-5.683, 10.37, 19.412], [2.195, 4.7, 19.456], [-3.545, 3.61, 19.527], [-1.476, 9.429, 20.238], [-7.027, 8.302, 20.164], [0.832, 2.642, 20.17], [-0.369, 6.019, 20.229], [-2.865, 7.275, 21.167], [-3.943, 10.666, 21.095], [-0.522, 0.516, 21.045], [-1.686, 3.877, 21.1], [-4.251, 5.331, 21.839], [-5.324, 8.698, 21.809], [2.588, 3.031, 21.78], [1.424, 6.406, 21.784], [-2.546, 9.25, 22.524], [-8.117, 8.116, 22.466], [-0.238, 2.437, 22.464], [-1.404, 5.816, 22.508], [0.013, 7.823, 23.158], [-5.65, 6.753, 23.218], [-6.745, 10.106, 23.197], [1.144, 4.44, 23.148], [-4.309, 8.908, 24.133], [-5.399, 12.252, 24.074], [-2.036, 2.099, 24.061], [-3.196, 5.506, 24.11], [-1.771, 7.491, 24.751], [-2.94, 10.936, 24.808], [0.468, 0.743, 24.79], [-0.626, 4.073, 24.758], [-4.594, 6.942, 25.503], [-5.735, 10.332, 25.501], [2.159, 4.64, 25.46], [-3.455, 3.513, 25.45], [-1.468, 9.457, 26.117], [-7.129, 8.358, 26.243], [0.785, 2.678, 26.188], [-0.35, 6.046, 26.126], [-2.766, 7.275, 27.035], [-3.972, 10.742, 27.122], [-0.633, 0.543, 27.072], [-1.676, 3.853, 27.021], [-4.151, 5.238, 27.787], [-5.356, 8.716, 27.854], [2.512, 2.996, 27.885], [1.432, 6.358, 27.788]]}, "structure_relaxed_in_r2scan": {"lattice_angstrom": [[4.5, 4.501, 0.0], [-9.0, 9.002, 0.0], [5.227, -0.905, 44.957]], "species": ["Pt", "Pt", "Pt", "Pt", "Si", "Si", "Si", "Si", "Si", "Si", "Si", "Si", "Pt", "Pt", "Pt", "Pt", "Pt", "Pt", "Pt", "Pt", "Te", "Te", "Cd", "Cd", "Te", "Te", "Te", "Cd", "Cd", "Cd", "Cd", "Se", "Se", "Se", "Se", "Cd", "Cd", "Cd", "Cd", "Te", "Te", "Te", "Te", "Cd", "Cd", "Cd", "Cd", "Se", "Se", "Se", "Se", "Cd", "Cd", "Cd", "Cd", "Te", "Te", "Te", "Te", "Cd", "Cd", "Cd", "Cd", "Se", "Se", "Se", "Se", "Cd", "Cd", "Cd", "Cd", "Te", "Te", "Te", "Te", "Cd", "Cd", "Cd", "Cd", "Se", "Se", "Se", "Se", "Cd", "Cd", "Cd", "Te", "Te", "Cd", "Te", "Cd", "Te", "Pt", "Pt", "Pt", "Pt", "Pt", "Pt", "Pt", "Pt", "Si", "Si", "Si", "Si", "Si", "Si", "Si", "Si", "Pt", "Pt", "Pt", "Pt", "Pt", "Pt", "Pt", "Pt", "Si", "Si", "Si", "Si", "Si", "Si", "Si", "Si", "Pt", "Pt", "Pt", "Pt", "Pt", "Pt", "Pt", "Pt", "Si", "Si", "Si", "Si", "Si", "Si", "Si", "Si", "Pt", "Pt", "Pt", "Pt", "Pt", "Pt", "Pt", "Pt", "Si", "Si", "Si", "Si", "Si", "Si", "Si", "Si", "Pt", "Pt", "Pt", "Pt"], "cartesian_positions_angstrom": [[-7.726, 10.197, -16.631], [-6.631, 6.762, -16.572], [0.052, 4.624, -16.537], [-0.988, 7.907, -16.508], [-5.26, 8.682, -15.789], [2.739, 3.088, -15.811], [-4.163, 5.357, -15.663], [1.567, 6.468, -15.661], [-2.581, 7.477, -14.745], [-0.249, 0.735, -14.808], [-1.536, 4.171, -14.715], [-3.778, 10.81, -14.759], [0.846, 2.884, -14.448], [-7.177, 8.452, -14.375], [-0.357, 6.225, -14.247], [-1.648, 9.653, -14.263], [-4.318, 8.761, -13.659], [-5.332, 12.254, -13.615], [-3.127, 5.535, -13.533], [-1.74, 2.096, -13.597], [1.302, 4.657, -12.543], [-0.224, 8.211, -12.382], [-6.957, 10.243, -12.365], [-6.254, 7.066, -12.217], [-4.39, 11.276, -10.975], [-0.365, 2.036, -10.885], [-3.654, 7.02, -11.009], [-4.572, 4.77, -9.517], [-4.468, 9.077, -9.19], [-4.579, 13.388, -9.164], [-0.067, 3.983, -9.007], [-2.149, 9.028, -7.821], [-6.748, 8.992, -7.799], [2.162, 4.49, -7.739], [-2.374, 4.501, -7.841], [-2.25, 6.751, -6.324], [-2.25, 11.252, -6.324], [-6.75, 11.252, -6.324], [2.25, 6.751, -6.324], [0.0, 6.751, -4.631], [-4.5, 6.751, -4.631], [-4.5, 11.252, -4.631], [0.0, 2.25, -4.631], [0.0, 9.002, -2.94], [-4.5, 9.002, -2.94], [0.0, 0.0, -2.94], [0.0, 4.501, -2.94], [-2.25, 9.002, -1.47], [-6.75, 9.002, -1.47], [2.25, 4.501, -1.47], [-2.25, 4.501, -1.47], [-2.25, 6.751, 0.0], [-2.25, 11.252, 0.0], [-6.75, 11.252, 0.0], [2.25, 6.751, 0.0], [0.0, 6.751, 1.693], [-4.5, 6.751, 1.693], [-4.5, 11.252, 1.693], [0.0, 2.25, 1.693], [0.0, 9.002, 3.384], [-4.5, 9.002, 3.384], [0.0, 0.0, 3.384], [0.0, 4.501, 3.384], [-2.25, 9.002, 4.854], [-6.75, 9.002, 4.854], [2.25, 4.501, 4.854], [-2.25, 4.501, 4.854], [-2.25, 6.751, 6.324], [-2.25, 11.252, 6.324], [-6.75, 11.252, 6.324], [2.25, 6.751, 6.324], [-0.013, 6.792, 8.032], [-4.503, 6.789, 8.037], [-4.48, 11.189, 7.988], [-0.016, 2.259, 7.966], [-8.909, 8.976, 9.588], [-0.19, 4.499, 9.674], [-4.493, 9.001, 9.807], [-4.527, 4.551, 9.773], [2.241, 4.234, 10.891], [-6.79, 9.33, 11.172], [-2.252, 9.139, 11.283], [-2.315, 4.574, 11.245], [2.204, 6.602, 11.933], [-6.782, 7.035, 12.354], [2.126, 2.55, 12.966], [-0.069, 6.219, 13.694], [-4.334, 6.98, 13.776], [-1.74, 8.496, 13.985], [-0.318, 1.573, 14.055], [-1.895, 4.144, 14.596], [-4.405, 11.003, 14.504], [-4.196, 5.308, 15.905], [-5.163, 8.629, 15.853], [2.469, 3.046, 15.933], [1.367, 6.5, 15.957], [-0.23, 2.424, 16.568], [-2.302, 8.959, 16.644], [-8.071, 8.053, 16.566], [-1.343, 5.845, 16.754], [-6.063, 6.685, 16.805], [0.916, 4.479, 17.064], [-6.769, 9.985, 17.036], [-0.139, 7.886, 17.172], [-3.252, 5.529, 18.064], [-4.265, 8.843, 18.026], [-5.441, 12.332, 18.029], [-2.083, 2.166, 18.079], [0.582, 0.659, 18.838], [-0.6, 4.0, 18.872], [-2.808, 10.78, 18.876], [-1.766, 7.431, 18.999], [-4.565, 6.993, 19.513], [-5.666, 10.364, 19.403], [2.183, 4.735, 19.48], [-3.506, 3.618, 19.513], [-1.412, 9.422, 20.233], [-6.981, 8.258, 20.155], [0.877, 2.634, 20.16], [-0.296, 5.982, 20.207], [-2.831, 7.254, 21.187], [-3.936, 10.653, 21.1], [-0.53, 0.515, 21.07], [-1.694, 3.881, 21.102], [-4.204, 5.299, 21.868], [-5.313, 8.696, 21.826], [2.591, 3.032, 21.802], [1.45, 6.406, 21.812], [-2.524, 9.217, 22.522], [-8.108, 8.095, 22.477], [-0.234, 2.453, 22.463], [-1.361, 5.79, 22.511], [0.016, 7.814, 23.175], [-5.646, 6.74, 23.188], [-6.756, 10.104, 23.176], [1.142, 4.444, 23.155], [-4.284, 8.901, 24.147], [-5.363, 12.246, 24.098], [-1.998, 2.098, 24.1], [-3.15, 5.492, 24.144], [-1.738, 7.462, 24.783], [-2.906, 10.901, 24.808], [0.481, 0.769, 24.791], [-0.609, 4.079, 24.801], [-4.584, 6.942, 25.495], [-5.729, 10.33, 25.499], [2.181, 4.638, 25.463], [-3.43, 3.511, 25.481], [-1.421, 9.432, 26.127], [-7.09, 8.339, 26.204], [0.819, 2.68, 26.203], [-0.305, 6.036, 26.172], [-2.808, 7.295, 27.065], [-3.974, 10.73, 27.114], [-0.63, 0.572, 27.087], [-1.696, 3.881, 27.087], [-4.144, 5.205, 27.812], [-5.317, 8.666, 27.847], [2.539, 2.996, 27.908], [1.466, 6.316, 27.838]]}}], "notes_on_the_results": {"notes": ["at electron barriers under 0.14 eV the Fermi level is inside r²SCAN's own conduction band, whose electrons may hold the barrier up", "the search could add or remove atoms at the chemical potentials given, as if from a reservoir, and the interface energy includes what that gained; had the two crystals been their only source, with pure elements left over or the alloy's proportions shifted, the same cells would give 1.53 J/m², or less if those elements reacted in turn", "along (001) this ordered alloy is a stack of pure planes, and the search tried only three of each face's four endings, so which parent compound's layer meets the contact, and a surplus of up to a plane, may come from that limit or from only a slight preference"]}, "run_times": ["structure search with the learned potential PET-MAD, 2 runs (160 to 197 atoms): 626 to 769 s each on 16 vCPUs (Intel Xeon).", "r²SCAN relaxation in our DFT code (197 atoms): 428 s on 60 vCPUs (AMD EPYC).", "r²SCAN single point in our DFT code (197 atoms): 878 s on 60 vCPUs (AMD EPYC).", "r²SCAN relaxation in our DFT code (160 atoms): 400 s on 16 vCPUs (Intel Xeon).", "r²SCAN single point in our DFT code (160 atoms): 255 s on 16 vCPUs (Intel Xeon)."]}